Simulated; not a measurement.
{"formula": "SrNiCuSi", "space_group": "P-6m2", "property": "electric field gradients and quadrupole couplings", "method": {"name": "r²SCAN", "program": "our DFT code", "known_error": "In our tests on 74 crystals, 83 quadrupole couplings of various elements lay typically 10% from the measured ones, and within 25% four times in five, though small ones can be far off."}, "notes": ["The gradients are for atoms at rest. Vzz is the tensor's principal value of largest size. A coupling is the size of eQVzz/h, for the isotope's tabulated quadrupole moment Q (Stone, IAEA, INDC(NDS)-0833, 2021). A site's number counts its element's sites in the structure's order.", "The gradient at Ni is less sure than the known error says. In our repeats of gradients over 0.3 × 10²¹ V/m² that passed our other checks, our DFT code's and VASP's sizes differed by over a quarter at 17 of 48 sites of Ni and 12 of 44 of Ir, against 4% of all others."], "caution": "Some of these results are doubtful; see the notes after them.", "structure": {"cell": {"a": 4.061, "c": 10.578}, "sites": [["Sr", "1a", 0, 0, 0], ["Sr", "1d", "1/3", "2/3", 0.5], ["Ni", "2g", 0, 0, 0.2786], ["Cu", "2h", "1/3", "2/3", 0.213], ["Si", "2i", "2/3", "1/3", 0.2589]], "relaxed_in": "r²SCAN", "starting_structure": "a calculated one from the Open Quantum Materials Database"}, "values": {"sites": {"Sr1": {"Vzz_1e21_V_per_m2": -10.7, "asymmetry": 0.0, "isotope": "87Sr", "quadrupole_coupling_size_MHz": 79.1, "highest_NQR_line_MHz": 13.2}, "Sr2": {"Vzz_1e21_V_per_m2": -7.78, "asymmetry": 0.0, "isotope": "87Sr", "quadrupole_coupling_size_MHz": 57.4, "highest_NQR_line_MHz": 9.56}, "Ni": {"Vzz_1e21_V_per_m2": 4.76, "asymmetry": 0.0, "isotope": "61Ni", "quadrupole_coupling_size_MHz": 18.7, "highest_NQR_line_MHz": 9.33}, "Cu": {"Vzz_1e21_V_per_m2": 7.66, "asymmetry": 0.0, "Vzz_axis": "along c", "isotope": "63Cu", "quadrupole_coupling_size_MHz": 40.8, "highest_NQR_line_MHz": 20.4}, "Si": {"Vzz_1e21_V_per_m2": 4.62, "asymmetry": 0.0}}}, "ground_state": {"method": "r²SCAN", "program": "our DFT code", "energy_above_hull_meV_per_atom": 7, "magnetic_order": "none"}, "notes_on_the_results": {"notes": ["By Löwdin's projections, Cu's d orbitals hold 9.71 electrons, and dxy + dx²−y² − (dxz + dyz)/2 − dz² is −0.06, with z along the axis of Vzz. These counts move charge from anions to cations, so they compare only between sites with like neighbours, and to about 0.03 electron. A positive imbalance makes Vzz more positive, but uneven p orbitals, which aren't counted, often outweigh it.", "At Sr1, Sr2, Ni and Si, a coarser mesh of k-points may change the gradient by up to a quarter, or by 0.04 × 10²¹ V/m² where it is small."]}, "run_times": {"this_property": ["Our DFT code, r²SCAN single point with electric field gradients (8 atoms, 3,200 k-points): 18 s on 16 vCPUs (AMD EPYC).", "Our DFT code, r²SCAN single point with electric field gradients (8 atoms, 1,536 k-points): 52 s on 4 vCPUs (Intel Xeon).", "Our DFT code, r²SCAN single point (8 atoms, 720 k-points): 20 s on 4 vCPUs (AMD EPYC).", "Together these used 9.6 vCPU-minutes."]}}